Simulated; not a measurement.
{"formula": "Ba2SrSeO6", "space_group": "Fm-3m", "property": "doping limits", "method": {"name": "r²SCAN supercells of the charged native defects, at one k-point, corrected for their size, and set against HSE06's band edges", "program": "VASP 6.6.1, with our DFT code for the band edges and the permittivity, and pydefect 0.10.1 for the correction", "known_error": "Where two crystals' limits differed by 0.75 eV or more, the one with the lower value had reached the higher measured carrier density in 26 of 26 p-type pairs, mostly against three oxides, and 36 of 47 n-type ones, and in wide gaps the limits can be too hopeful by 0.7 eV or more."}, "notes": ["A limit is the Fermi level at which the first of these native defects costs nothing, and says nothing of whether a dopant dissolves or is shallow.", "The remaining notes are on the crystal's structure and ground state.", "The gap in r²SCAN is typically 20 to 30% too narrow, by our tests."], "caution": "Some of these results are doubtful; see the notes after them.", "values": {"host_band_gap_eV": 4.57, "p_type_limit_above_valence_band_eV": 1.17, "n_type_limit_below_conduction_band_eV": 1.95, "growth_for_these_limits": "the best for each doping", "are_only_lower_bounds": true}, "structure": {"cell": {"a": 8.379}, "sites": [["Ba", "8c", 0.25, 0.25, 0.25], ["Sr", "4a", 0, 0, 0], ["Se", "4b", 0.5, 0.5, 0.5], ["O", "24e", 0.2838, 0, 0]], "relaxed_in": "r²SCAN", "starting_structure": "a calculated one from the Materials Project"}, "ground_state": {"method": "r²SCAN", "program": "our DFT code", "energy_above_hull_meV_per_atom": 0, "magnetic_order": "none"}, "notes_on_the_results": {"notes": ["The limits are from vacancies of Ba, Sr, Se and O; the vacancy of a whole SeO₆ ion; interstitial Ba, Sr, Se and O; the antisites O on Ba, O on Sr, O on Se, Ba on O, Sr on O, Se on O, Se on Ba and Se on Sr. Net charges are in brackets, with any spin. With its electrons paired, each is taken at its usual charges, or, if it has none, at growing charges of both signs, up to one that is too great for it, and beyond 4 only as far as its ions' full charges lead. Unpaired electrons are tried where one of those states has a level for them. A listed state needn't be the defect's stable one anywhere in the gap, and at a high charge may include carriers that the host traps beside it. No molecular ion was calculated as an interstitial. The supercell has 60 atoms, and its images lie 10.3 Å apart. There, at one mean-value k-point, away from Γ, VASP relaxed 100 defect structures with PBEsol, and then, with r²SCAN, each defect's best at each charge that it held. A relaxation stops, often at its first step in the second functional, once it is predicted to gain under 4 meV more in the first or 8 meV in the second, and that gain is counted. One that runs out of steps may have up to 50 meV left. The size correction (after Kumagai and Oba) uses a static permittivity of 16.8.", "Aligned by the mean electrostatic potential, HSE06's valence-band top lies 0.82 eV below r²SCAN's, and its conduction-band bottom 0.38 eV above r²SCAN's, whose gap is 3.37 eV with the supercell's settings. The chemical potentials are bounded by the crystal's competing phases, calculated in our DFT code with r²SCAN at 0 K, and by O₂ at 1000 K and 1 bar, with free energies from CODATA and the NIST-JANAF tables. Any lower form of its own formula is ignored.", "p-type limit: 1.17 eV, counted from the valence-band top into the gap. With the Fermi level there, Se on Sr (4+) costs nothing. This is in the growth that favours p-type doping most, with chemical potentials, counted from the elements at 0 K, of −4.42 eV for Ba, −4.85 eV for Sr, −2.89 eV for Se and −1.10 eV for O, in equilibrium with O₂ gas at 1000 K and 1 bar, solid BaO from the Materials Project and solid SrO from the Materials Project.", "In that growth, with the Fermi level at the valence-band top, the formation energies, in the order in which the donors would pin it, are −4.67 eV for Se on Sr (4+), −2.10 eV for the O vacancy (2+), −5.06 eV for Se on Sr (5+, spin 1/2), −1.30 eV for Se on Sr (2+), −1.92 eV for Se on Sr (3+, spin 1/2), −0.15 eV for the SeO₆ vacancy (6+), 0.06 eV for the SeO₆ vacancy (5+, spin 1/2), 0.10 eV for the O vacancy (+, spin 1/2), 1.78 eV for Sr on O (4+), 2.41 eV for interstitial Se (4+), 2.73 eV for Ba on O (4+), 2.20 eV for Se on Ba (2+), 3.44 eV for Sr on O (3+, spin 1/2), 4.34 eV for interstitial Se (3+, spin 1/2), 4.35 eV for Ba on O (3+, spin 1/2), 1.53 eV for Se on Sr (+, spin 1/2), 3.16 eV for interstitial Sr (2+), 4.53 eV for Se on O (2+), 4.60 eV for interstitial Ba (2+), 4.72 eV for Sr on O (2+), 4.96 eV for O on Se (2+), 5.91 eV for Ba on O (2+), 4.87 eV for Se on Ba (+, spin 1/2), 6.20 eV for O on Se (+, spin 1/2), 6.25 eV for interstitial Sr (+, spin 1/2), 6.26 eV for Se on O (+, spin 1/2) and 7.60 eV for interstitial Ba (+, spin 1/2). For O on Sr (2+) there is only a rough estimate from PBEsol, by which it would pin the Fermi level later. Se on Sr (4+) has 5 O at 1.71 to 1.77 Å, where Sr had 6 O at 2.38 Å (of which 1 O is now 2.67 Å away).", "n-type limit: 1.95 eV, counted from the conduction-band bottom into the gap. With the Fermi level there, the Sr vacancy (2−) costs nothing. This is in the growth that favours n-type doping most, with chemical potentials, counted from the elements at 0 K, of −4.14 eV for Ba, −4.57 eV for Sr, −2.05 eV for Se and −1.38 eV for O, in equilibrium with solid BaO from the Materials Project, solid SrO from the Materials Project and solid BaSeO₃ from the Materials Project.", "In that growth, with the Fermi level at the conduction-band bottom, the formation energies, in the order in which the acceptors would pin it, are −3.89 eV for the Sr vacancy (2−), −2.50 eV for the Ba vacancy (2−), −1.29 eV for O on Sr (2−), −2.43 eV for O on Sr (4−), −1.70 eV for O on Sr (3−, spin 1/2), −1.11 eV for the Se vacancy (6−), −0.24 eV for the Se vacancy (5−, spin 1/2), 0.12 eV for O on Ba (2−), 0.89 eV for interstitial O (2−), 2.70 eV for O on Se (4−), 3.13 eV for O on Se (3−, spin 1/2), 1.38 eV for O on Sr (−, spin 1/2), 1.87 eV for interstitial O (−, spin 1/2), 4.57 eV for Se on O (2−), 5.24 eV for O on Se (2−), 2.75 eV for O on Ba (−, spin 1/2), 6.43 eV for Sr on O (2−), 5.05 eV for Se on O (−, spin 1/2), 7.02 eV for O on Se (−, spin 1/2) and 8.28 eV for Sr on O (−, spin 1/2). For a lower form of O on Se (4−), O on Se (6−), O on Se (8−), O on Se (5−), Ba on O (2−), Ba on O (4−) and Sr on O (4−) there is only a rough estimate from PBEsol, by which each would pin the Fermi level later. Around the Sr vacancy (2−), its 6 nearest O (at first 2.38 Å away) move by under 0.05 Å on average.", "HSE06 often falls short in a gap this wide. DD-RSH-CAM, a hybrid whose exact exchange follows the crystal's screening in r²SCAN, puts the band edges 6.2 eV apart, by our DFT code and without spin–orbit coupling. In oxides that is often 0.5 eV or more too wide. With its edges in place of HSE06's, the same defects would give a p-type limit of 2.21 eV and an n-type limit of 2.58 eV. In our tests on four oxides and nitrides, published n-type limits lay within about 0.2 eV of DD-RSH-CAM's, and three p-type ones between the two hybrids'.", "Interstitial Se (6+), interstitial Se (5+), O on Ba (2+), O on Ba (+), O on Sr (4+), O on Sr (3+), O on Se (4+), O on Se (3+), Se on O (4+), Se on O (3+), Se on Ba (4+) and Se on Ba (3+) are left out, since each doesn't hold that charge here, and takes electrons from the valence band or from distant atoms. Se on O (4−) and Se on O (3−) are left out, since each doesn't hold that charge here, and gives electrons to the conduction band or to distant atoms. O on Ba (4−) is left out, since it gave no energy, so a limit may in truth lie deeper in the gap. Whether a defect holds a charge was tested only in PBEsol or r²SCAN, so a state that is left out might be held with the Fermi level between r²SCAN's band edge and HSE06's. One of the runs for each of O on Se (6−) and Se on O (2−) gave no usable energy, so a cheaper form may have been missed."]}, "run_times": {"this_property": ["Our DFT code, r²SCAN single point (10 atoms, 4×4×4 k-mesh): 4 s on 4 vCPUs (AMD EPYC 9R45).", "Our DFT code, HSE06 single point with band energies (10 atoms, 4×4×4 k-mesh, bands at 1 k-point): 20 s on 16 vCPUs (Intel Xeon).", "Our DFT code, r²SCAN single point with band energies (10 atoms, 5×5×5 k-mesh, bands at 4 k-points): 9 s on 4 vCPUs (Intel Xeon).", "Our DFT code, r²SCAN DFPT Γ-point phonons, permittivity and Born charges with their ground state (10 atoms, 4×4×4 k-mesh, further k-points of its own for the field's response): 54 s on 4 vCPUs (Intel Xeon Platinum 8488C).", "pydefect, finite-size charge corrections, 143 runs: 1 to 3 s each on 4 vCPUs (AMD EPYC), summing to 4.7 min.", "Our DFT code, r²SCAN DFPT permittivity and Born charges with their ground state (10 atoms, 4×4×4 k-mesh, further k-points of its own for the field's response): 16 s on 4 vCPUs (Intel Xeon Platinum 8375C).", "Our DFT code, RPA@r²SCAN dielectric matrix at one q-point with its ground state (10 atoms, 4 k-points, 1,320 empty bands, 150 eV screening cutoff): 18 s on 16 vCPUs (Intel Xeon).", "Our DFT code, DD-RSH-CAM single point (10 atoms, 4×4×4 k-mesh): 21 s on 16 vCPUs (Intel Xeon).", "Our DFT code, DD-RSH-CAM's screened stand-in single point with band energies (10 atoms, 4×4×4 k-mesh, bands at 1 k-point): 27 s on 16 vCPUs (Intel Xeon).", "Its runs, timed or not, include those on the perfect crystal, and any on an element, but not those behind its hull of competing phases."]}}